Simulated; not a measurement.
{"formula": "Ba5Bi2O10", "space_group": "Cc", "property": "point defect", "of": {"defect": "W on Bi's site", "site": ["Bi", "4a", 0.0241, 0.3473, 0.7042]}, "method": {"name": "DD-RSH-CAM supercell at one k-point, with the atoms held where r²SCAN left them after a search in PBEsol, and corrected for its size", "program": "VASP 6.6.1, with our DFT code for the band gap and the permittivities, and pydefect 0.10.1 for the correction", "known_error": "Seventeen donors' levels were 0.19 eV from measured ones on average, but the six deeper than 0.1 eV were 0.4 off and the worst 1.7."}, "notes": ["Charges from +1 to −1 were calculated, in a supercell of 102 atoms whose images lie 10.8 Å apart. There, at one mean-value k-point, away from Γ, VASP relaxed twelve defect structures with PBEsol, and then, with r²SCAN, the best at each charge that the defect held. A relaxation stops, often at its first step in the second functional, once it is predicted to gain under 4 meV more in the first or 8 meV in the second, and that gain is counted. One that runs out of steps may have up to 50 meV left. The size correction (after Kumagai and Oba) uses a static permittivity of 18 to 23 by axis. Of two sites it is on the one that is lowest at a charge of +1, by 0.00 eV in PBEsol. Its other charges were started only there, and on another site its levels may differ.", "Where W has a partly filled d or f shell, its levels are less sure, since its structures and spins come from semilocal functionals, and a hybrid too can misplace such a shell.", "Each charge's spin was chosen at a k-point that splits degenerate levels, and in PBEsol unless another came close there, so a higher one may be the true one. Only the nearest neighbours are listed, so longer bonds may be left out.", "In our tests on nine oxides of Zn, Cd or main-group metals, DD-RSH-CAM's gap was always wider than the measured one, by 0.7 eV on average. So this gap may be too wide, and levels may lie nearer one edge or both than is given.", "Spin–orbit coupling is left out, though it is strong in the 5d shell of W, so any level or spin that involves that shell is less sure.", "The remaining notes are on the crystal's structure and ground state.", "The gap in r²SCAN is typically 20 to 30% too narrow, by our tests."], "caution": "Some of these results are doubtful; see the notes after them.", "values": {"host_band_gap_eV": 4.07, "stable_charges": null, "transition_levels": [{"charges": "+1/-1", "above_valence_band_eV": null, "below_conduction_band_eV": null}]}, "structure": {"cell": {"a": 6.254, "b": 10.869, "c": 18.474, "beta": 88.55}, "sites": [["Ba", "4a", 0, 0.0088, 0], ["Ba", "4a", 0.0223, 0.0145, 0.7442], ["Ba", "4a", 0.0226, 0.3175, 0.8951], ["Ba", "4a", 0.0475, 0.3409, 0.3507], ["Ba", "4a", 0.505, 0.1685, 0.6235], ["Bi", "4a", 0.0241, 0.3473, 0.7042], ["Bi", "4a", 0.4951, 0.1716, 0.0416], ["O", "4a", 0.0899, 0.4811, 0.2439], ["O", "4a", 0.182, 0.2136, 0.4779], ["O", "4a", 0.2532, 0.3829, 0.6112], ["O", "4a", 0.2119, 0.2353, 0.0032], ["O", "4a", 0.2562, 0.2541, 0.7586], ["O", "4a", 0.2699, 0.1843, 0.2745], ["O", "4a", 0.3157, 0.067, 0.1256], ["O", "4a", 0.4463, 0.4184, 0.3729], ["O", "4a", 0.5182, 0.0174, 0.9781], ["O", "4a", 0.4655, 0.3077, 0.132]], "relaxed_in": "r²SCAN", "starting_structure": "a guess, made by putting other elements into another crystal's structure, and relaxing or resizing it with learned potentials"}, "ground_state": {"method": "r²SCAN", "program": "our DFT code", "energy_above_hull_meV_per_atom": 5, "magnetic_order": "none"}, "notes_on_the_results": {"notes": ["VASP then ran DD-RSH-CAM on two of the defect's structures and on the perfect cell, with the atoms held. Those are the states that were stable in r²SCAN or might become so, with any other spin that lay lowest in PBEsol but that neither of the two could hold, and the hybrid hasn't tested any other charge. The valence-band top is the perfect cell's highest level, moved by r²SCAN's step from its k-point to the true top, and the gap of 4.1 eV is DD-RSH-CAM's by our DFT code. These values leave out spin–orbit coupling, which widens the ground state's gap by 0.02 eV. DD-RSH-CAM's share of exact exchange falls from 100% at short range to 24% at long range, which is the inverse of the crystal's electronic permittivity, and is half way between at 0.4 Å.", "The study in r²SCAN has these doubts. At a charge of −1, but for the move of the conduction-band bottom to HSE06's, electrons are bound hardly more deeply than in the perfect crystal, if at all, and may lie on the host. So that charge isn't counted. Whether a charge more negative than 0 is stable isn't known, since that turns on an energy that this method can't give. The hybrid ran only on its structures, so a level beside a charge of −1 isn't settled here either.", "As the Fermi level rises through the gap, the defect's charge seems to go from +1 to −1. (+1/−1) isn't settled: at a charge of 0, the search for a trapped electron found only one that has at most a quarter of its orbital on any one atom, and whose depth this method can't give. Such a carrier can still be a small polaron that one atom shares with its neighbours. By r²SCAN or r²SCAN+rVV10, with the self-interaction taken out, most that we examined had over two thirds of their orbital on seven atoms. Whatever that state's energy, the charges +1 and −1 cross 2.75 eV above the valence-band top and 1.31 eV below the conduction-band bottom, so the donor level is at least that deep. The charge of −1 may not be stable at all, since the state at a charge of 0 may lie lower.", "Counting from the valence-band top, the study from r²SCAN's energies, in HSE06's gap of 2.8 eV, has (+1/−1) unsettled at 2.00 eV. Not all of that study's levels are settled.", "At a charge of +1, it has 6 O at 1.82 to 2.18 Å, where Bi had 6 O at 2.05 to 2.24 Å. At a charge of −1, it has 6 O at 1.94 Å, where Bi had 6 O at 2.05 to 2.24 Å, and one O atom has moved 1.0 Å away from the defect's site.", "At a charge of −1, DD-RSH-CAM leaves a force of 0.7 eV/Å, net of any in the perfect cell, on an atom, so that state might gain up to some tenths of an eV by relaxing.", "The remaining notes are on the crystal's structure and ground state.", "The crystal's relaxation moved far from the starting structure."]}, "run_times": {"this_property": ["Our DFT code, r²SCAN DFPT permittivity and Born charges with their ground state (34 atoms, 30 k-points, further k-points of its own for the field's response): 73 s on 16 vCPUs (AMD EPYC).", "Our DFT code, RPA@r²SCAN dielectric matrix at one q-point with its ground state (34 atoms, 3 k-points, 2,619 empty bands, 100 eV screening cutoff): 7.6 min on 16 vCPUs (Intel Xeon).", "Our DFT code, DD-RSH-CAM single point (34 atoms, 16 k-points): 3.1 min on 32 vCPUs (Intel Xeon).", "Our DFT code, DD-RSH-CAM's screened stand-in single point with band energies (34 atoms, 16 k-points, bands at 1 k-point): 3.4 min on 32 vCPUs (Intel Xeon).", "Our DFT code, r²SCAN single point (34 atoms, 16 k-points): 43 s on 4 vCPUs (Intel Xeon).", "Our DFT code, HSE06 single point with band energies (34 atoms, 16 k-points, bands at 1 k-point): 4.3 min on 32 vCPUs (Intel Xeon).", "Our DFT code, r²SCAN single point with band energies (34 atoms, 30 k-points, bands at 4 k-points): 26 s on 16 vCPUs (Intel Xeon).", "Our DFT code, r²SCAN DFPT Γ-point phonons, permittivity and Born charges with their ground state (34 atoms, 30 k-points, further k-points of its own for the field's response): 3.1 min on 16 vCPUs (AMD EPYC).", "pydefect, finite-size charge corrections, 20 runs: 2 to 6 s each on 4 vCPUs, summing to 67 s.", "Its runs, timed or not, include those on the perfect crystal, and the semilocal search for the defect's structures."]}}